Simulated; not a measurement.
{"series": "Ions by the loss of OH from M(OH)3, in the gas", "what_changes": "the central atom, M", "about": "These values are gathered from the members' own records, and the series may have further members that aren't given here. A pair of members is compared in the methods that have both. The methods disagree on it if two put it in opposite orders, each by more than any stated margin, and it's otherwise too close to tell if one is within that margin. Signs are counted likewise. A percentage is null where the mean size is within the margin. Agreement between methods doesn't show that they're right.", "quantities": [{"quantity": "the threshold at 0 K of dissociative attachment, with the electron on what is lost, in eV"}, {"quantity": "the threshold at 0 K of dissociative ionisation, in eV", "methods_and_checks": ["A threshold is the least energy that an electron has to bring for the parts at rest, with no barrier or resonance calculated, and a negative one means that the step gives out energy. Single points in PySCF, in a triple-zeta basis with diffuse functions (quadruple zeta for CCSD(T)), on ωB97X-D3(BJ) structures, with a shared spin–orbit shift and, unless the value is vertical, zero-point energy. A member may never have been made. Each ion has the lowest form that any start reached. Other isomers weren't searched for, and may lie lower. The check that follows covers only the members that are marked as within it. On 16 measured thresholds of dissociative ionisation (of halomethanes, three hydrides and three carbonyls), ωB97M-V is off by a mean of 0.25 eV (2.1%), which passes the limit of 3% that was set beforehand, as do its trends."], "agreement": {"margin": 0.05, "all methods": {"on_each_pair's_order": {"agree": 317, "disagree": 21, "too_close_to_tell": 40}}, "PBE0-D3(BJ) against ωB97M-V": {"on_each_pair's_order": {"agree": 342, "disagree": 1, "too_close_to_tell": 35}, "mean_difference": -0.0768, "mean_absolute_difference_as_percent_of_the_mean_size": 0.9}, "r²SCAN-D4 against ωB97M-V": {"on_each_pair's_order": {"agree": 337, "disagree": 4, "too_close_to_tell": 37}, "mean_difference": -0.0225, "mean_absolute_difference_as_percent_of_the_mean_size": 0.8}, "B2GP-PLYP-D3(BJ) against ωB97M-V": {"on_each_pair's_order": {"agree": 342, "disagree": 1, "too_close_to_tell": 35}, "mean_difference": 0.00321, "mean_absolute_difference_as_percent_of_the_mean_size": 0.4}, "CCSD(T) against ωB97M-V": {"on_each_pair's_order": {"agree": 335, "disagree": 9, "too_close_to_tell": 34}, "mean_difference": 0.0875, "mean_absolute_difference_as_percent_of_the_mean_size": 0.9}}}, {"quantity": "the threshold at 0 K of dissociative attachment, with the electron on what remains, in eV"}]}